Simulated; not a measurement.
{"formula": "Ag5SbO5", "space_group": "C2/m", "property": "Mössbauer parameters", "of": {"nucleus": "121Sb"}, "method": {"name": "r²SCAN", "program": "dft", "known_error": "In our tests its isomer shifts missed 16 measured ones by 0.5 mm/s on average, and its quadrupole couplings missed 83 measured ones of various elements, three of them Sb's, by 10% in the median."}, "notes": ["The parameters are for atoms at rest. Velocities are for the γ ray of 37.13 keV. The coupling is eQVzz, for the ground level's tabulated quadrupole moment Q of −543 mb (Stone, IAEA, INDC(NDS)-0833, 2021).", "The isomer shift is against InSb, from the density at the nucleus by a straight line that is fitted to the measured shifts of 16 sites. In our tests that line put InSb itself at +0.47 mm/s, and not at zero. How well it ranks similar crystals hasn't been tested.", "Spin–orbit coupling is left out, which can move the gradients at and beside Sb. In our tests it moved some heavy elements' by next to nothing, and Bi's in Bi₂Se₃ by over half.", "The remaining notes are on the crystal's structure and ground state.", "r²SCAN puts Cu's and Ag's filled d levels too high, so such a compound's gap is typically 0.8 to 1.5 eV too narrow, and can close."], "structure": {"cell": {"a": 12.158, "b": 4.033, "c": 6.967, "beta": 112.46}, "sites": [["Ag", "2a", 0, 0, 0], ["Ag", "4i", 0.3118, 0, 0.6699], ["Ag", "4i", 0.3521, 0, 0.0968], ["Sb", "2c", 0, 0, 0.5], ["O", "2d", 0, 0.5, 0.5], ["O", "4i", 0.0972, 0, 0.3242], ["O", "4i", 0.1479, 0, 0.755]], "relaxed_in": "r²SCAN", "starting_structure": "a calculated one from the Alexandria database"}, "values": {"sites": {"Sb": {"isomer_shift_mm_per_s": 7.24, "quadrupole_coupling_mm_per_s": -5.12, "Vzz_1e21_V_per_m2": 11.7, "asymmetry": 0.28, "Vzz_axis": "along b (towards a neighbouring O)"}}}, "ground_state": {"method": "r²SCAN", "program": "dft", "energy_above_hull_meV_per_atom": 41, "magnetic_order": "none"}, "notes_on_the_results": {"notes": ["By Löwdin's projections, Sb's valence shell holds 1.02 s and 1.81 p electrons, of which the p orbital along the axis of Vzz holds 0.60 electrons, and the two across it 0.61 each on average. These counts move charge from anions to cations, so they compare only between sites with like neighbours, and to about 0.03 electron. In our tests an imbalance of under 0.2 electron followed the gradient poorly. In a few test crystals an s electron was worth about −19 mm/s of shift, and a p electron +1."]}, "run_times": {"this_property": ["r²SCAN single point with electric field gradients (11 atoms, 270 k-points): 22 s on 4 vCPUs (Intel Xeon).", "r²SCAN single point (11 atoms, 270 k-points): 31 s on 4 vCPUs (Intel Xeon).", "Together these used 3.5 vCPU-minutes."]}}